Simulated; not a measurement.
{"formula": "BaPt2", "space_group": "Fd-3m", "property": "surface energy and work function", "of": {"face": "(1 0 0)", "termination": "half a plane of Pt, with Ba at 1.00 Å beneath it as cut"}, "method": {"name": "r²SCAN on a slab", "program": "dft", "known_error": "In our r²SCAN tests, work functions were 0.2 eV too low on average and up to 0.7 (37 faces of 16 crystals), and five elements' mean surface energies within 21% of measurement; compounds' are untested."}, "notes": ["Those differ slightly, which adds to the error of any difference between the runs, and can by itself fail a check.", "The surface stress is rough: in our test on one face of a metal, it went from 0.8 to 1.9 N/m with the mesh and the thickness.", "The cut leaves half of one plane on each side, and a face that ends in a whole plane can have very different values.", "The cut breaks 31.3 Ba–Pt (3.31 Å), 12.5 Pt–Pt (2.82 Å) and 6.3 Ba–Ba (3.46 Å) bonds per nm², for the two new faces together.", "The slab is bare and stoichiometric. A learned potential (PET-OMat) chose its cut and starting positions, from which r²SCAN relaxed it. A reconstruction may have been missed, and no other thickness was tried.", "The values leave out spin–orbit coupling."], "values": {"surface_energy_J_per_m2": 0.94, "work_function_eV": 2.84, "tensile_surface_stress_averaged_over_directions_N_per_m": 1.8, "outer_atoms_move_out_from_slab_middle_A": {"Pt": -0.31}}, "structure": {"origin_choice": 2, "cell": {"a": 7.99}, "sites": [["Ba", "8a", 0.125, 0.125, 0.125], ["Pt", "16d", 0.5, 0.5, 0.5]], "relaxed_in": "r²SCAN", "starting_structure": "a calculated one from the Materials Project", "slab": {"atoms": 48, "thickness_A": 16.0, "surface_cell": {"a": 5.65, "b": 11.3, "gamma": 90.0}}}, "ground_state": {"method": "r²SCAN", "program": "dft", "energy_above_hull_meV_per_atom": 0, "magnetic_order": "none"}, "notes_on_the_results": {"notes": ["Another cut of this face gives 1.07 J/m², as the mean of its two sides.", "Another cut of this face gives 0.94 J/m²."]}, "run_times": {"this_property": ["The learned potential PET-OMat, first guess at the structure, which DFT may not use (6 atoms): 9 s on 4 vCPUs (Intel Xeon).", "The learned potential PET-OMat, screening and relaxations of candidate slabs, 3 runs (at most 112 atoms): from 42 s (1 face) to 3.2 min (7 faces) on 16 vCPUs (AMD EPYC), summing to 4.6 min.", "r²SCAN relaxation in a fixed cell (18 atoms, 49 k-points, cell with vacuum, 4 steps): 80 s on 16 vCPUs (Intel Xeon).", "r²SCAN single point, 8 runs: from 18 s (18 atoms, 100 k-points, cell with vacuum) to 65 s (30 atoms, 70 k-points, cell with vacuum) on 16 vCPUs (AMD EPYC), summing to 5.4 min.", "r²SCAN single point, 4 runs: from 39 s (6 atoms, 1,500 k-points) to 2.5 min (12 atoms, 900 k-points) on 4 vCPUs, summing to 5.2 min.", "r²SCAN single point (48 atoms, 50 k-points, cell with vacuum): 4 s on one H100 GPU.", "r²SCAN relaxation in a fixed cell, 6 runs (cell with vacuum): from 37 s (48 atoms, 25 k-points, 4 steps) to 83 s (48 atoms, 28 k-points, 5 steps) on 16 vCPUs (AMD EPYC), summing to 5.6 min.", "Together these used 4.9 vCPU-hours and 4 s of an H100.", "These runs were for 7 cuts of its faces together."]}}